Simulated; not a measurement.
{"formula": "Sr2MgSb2", "space_group": "Cmc2_1", "property": "point defect", "of": {"defect": "interstitial H"}, "method": {"name": "DD-RSH-CAM supercell at one k-point, with the atoms held where r²SCAN+rVV10 left them after a search in PBEsol, and corrected for its size", "program": "Our DFT code for the hybrid's energies, with VASP 6.6.1 for the search and the defect's orbitals, our DFT code for the band gap and the permittivities, and pydefect 0.10.1 for the correction", "known_error": "Hydrogen's levels were 0.13 eV from measured ones on average in eight semiconductors. Those checks against measurement, and any on this hybrid's levels in the notes, took its energies from VASP, and weren't repeated with our DFT code's, which are used here."}, "notes": ["Charges from +1 to −1 were calculated, in a supercell of 50 atoms whose images lie 12.2 Å apart. There, at one mean-value k-point, away from Γ, VASP relaxed twelve defect structures with PBEsol, and then, with r²SCAN+rVV10, the best at each charge that the defect held. A relaxation stops, often at its first step in the second functional, once it is predicted to gain under 4 meV more in the first or 8 meV in the second, and that gain is counted. One that runs out of steps may have up to 50 meV left. The size correction (after Kumagai and Oba) uses a static permittivity of 13.9 to 14.4 by axis.", "Only its likeliest places were calculated, so a lower one may have been missed. Only the nearest neighbours are listed, so longer bonds may be left out.", "The remaining notes are on the crystal's structure and ground state.", "Without spin–orbit coupling, a narrow gap in r²SCAN+rVV10 of a compound of Sb, Te, Hg or Tl can be too wide as well as too narrow.", "With spin–orbit coupling a gap in r²SCAN+rVV10 is usually too narrow, so it needn't be nearer the real one than the gap without."], "values": {"host_band_gap_eV": 1.48, "stable_charges": [1, -1], "transition_levels": [{"charges": "+1/-1", "above_valence_band_eV": 0.7, "below_conduction_band_eV": 0.78}]}, "structure": {"cell": {"a": 4.766, "b": 17.834, "c": 7.938}, "sites": [["Sr", "4a", 0, 0.0293, 0], ["Sr", "4a", 0, 0.2027, 0.3264], ["Mg", "4a", 0, 0.4051, 0.1545], ["Sb", "4a", 0, 0.1713, 0.7423], ["Sb", "4a", 0, 0.4364, 0.7891]], "relaxed_in": "r²SCAN+rVV10", "starting_structure": "a calculated one, made by putting other elements into a structure from the Materials Project or the Crystallography Open Database and relaxing it with the learned potential PET-OMat"}, "ground_state": {"method": "r²SCAN+rVV10", "program": "our DFT code", "energy_above_hull_meV_per_atom": 0, "magnetic_order": "none"}, "notes_on_the_results": {"notes": ["VASP then ran DD-RSH-CAM on five of the defect's structures and on the perfect cell, with the atoms held. Those are the states that were stable in r²SCAN or might become so, and the hybrid hasn't tested any other charge. The valence-band top is the perfect cell's highest level, moved by r²SCAN's step from its k-point to the true top, and the gap of 1.5 eV is DD-RSH-CAM's by our DFT code. These values leave out spin–orbit coupling, which narrows the ground state's gap by 0.16 eV. DD-RSH-CAM's share of exact exchange falls from 100% at short range to 12% at long range, which is the inverse of the crystal's electronic permittivity, and is half way between at 0.4 Å. Our DFT code then ran each of VASP's DD-RSH-CAM supercells again, with its own PAW files, starting from VASP's spins, and sought no other spin. The hybrid's energies and forces, the potentials for its size corrections and the perfect cell's levels are all our DFT code's. VASP's runs give only the shapes and heights of the defect's orbitals, which decide whether a state counts, and the atoms' shares of the spin.", "As the Fermi level rises through the gap, the defect's charge goes from +1 to −1. (+1/−1) lies 0.70 eV above the valence-band top and 0.78 eV below the conduction-band bottom. It takes more than one electron at once (negative U), and there the charge 0 lies 0.39 eV higher.", "Counting from the valence-band top, the study from r²SCAN+rVV10's energies, in HSE06's gap of 1.4 eV, has (+1/−1) at 0.56 eV. That puts (+1/−1) 0.80 eV below HSE06's conduction-band bottom.", "At a charge of +1, it has 1 Sb at 1.77 Å. At a charge of −1, it has 3 Sr at 2.32 to 2.47 Å, and one Sr atom has moved 0.8 Å towards it.", "In r²SCAN+rVV10 the lowest state at a charge of −1 came from the proton's own structure, and lies 0.17 eV below the best from the other starting structures."]}, "run_times": {"this_property": ["Our DFT code, r²SCAN DFPT permittivity and Born charges with their ground state (10 atoms, 80 k-points, 270-point k-mesh for the density and further k-points of its own for the field's response): 58 s on 16 vCPUs (AMD EPYC).", "Our DFT code, RPA@r²SCAN dielectric matrix at one q-point with its ground state (10 atoms, 3 k-points, 1,407 empty bands, 150 eV screening cutoff): 79 s on 16 vCPUs (Intel Xeon).", "Our DFT code, DD-RSH-CAM single point (10 atoms, 48 k-points): 3.2 min on 16 vCPUs (Intel Xeon).", "Our DFT code, DD-RSH-CAM's screened stand-in single point with band energies (10 atoms, 48 k-points, bands at 2 k-points): 94 s on 16 vCPUs (Intel Xeon).", "Our DFT code, r²SCAN single point, 2 runs (10 atoms): 13 s (36 k-points) and 25 s (144 k-points) on 4 vCPUs (AMD EPYC).", "Our DFT code, r²SCAN single point with band energies, 3 runs (10 atoms, 36 k-points): from 17 s (bands at 11 k-points) to 43 s (bands at 62 k-points) on 4 vCPUs (AMD EPYC), summing to 80 s.", "Our DFT code, HSE06 single point with band energies (10 atoms, 48 k-points, bands at 2 k-points): 97 s on 16 vCPUs (Intel Xeon).", "Our DFT code, r²SCAN single point with band energies (10 atoms, 72 k-points, bands at 4 k-points): 14 s on 4 vCPUs (Intel Xeon).", "Our DFT code, r²SCAN DFPT Γ-point phonons, permittivity and Born charges with their ground state (10 atoms, 80 k-points, 270-point k-mesh for the density and further k-points of its own for the field's response): 3.3 min on 16 vCPUs (Intel Xeon).", "pydefect, finite-size charge corrections, 20 runs: 2 to 4 s each on 4 vCPUs (Intel Xeon), summing to 61 s.", "pydefect, finite-size charge corrections, 3 runs: 2 to 4 s each on 16 vCPUs (AMD EPYC), summing to 9 s.", "Our DFT code, DD-RSH-CAM single point of a supercell, 6 runs (1 k-point): from 2.0 min (50 atoms) to 6.9 min (51 atoms, spin-polarised) on 16 vCPUs (Intel Xeon), summing to 19 min.", "Its runs, timed or not, include those on the perfect crystal, and the semilocal search for the defect's structures."]}}